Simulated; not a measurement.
{"formula": "CsAgFeF6", "space_group": "Pnma", "property": "magnetic ground state among collinear orders", "method": {"name": "r²SCAN+U (U = 2.5 eV on Fe)", "program": "dft", "known_error": "On oxides and halides with a U in our tests, it told rightly whether a magnet has a net moment or is an antiferromagnet in 158 of 184, missed measured ordered moments by 0.3 μB on average, and gave an order to 10 of 11 that really have none. Its competing phases and elements may have used any of our builds. Put on one zero, their energies agreed within 0.13 meV per atom in nine of ten, but about one magnetic run in fifty ended in another state."}, "notes": ["The moments are spins alone, and a site's is that within a sphere whose radius is about 0.4 of its atom's shortest bond.", "A label such as F2 counts that element's sites, in the structure's order."], "caution": "Some of these results are doubtful; see the notes after them.", "structure": {"cell": {"a": 7.301, "b": 7.607, "c": 10.575}, "sites": [["Cs", "4c", 0.0213, 0.25, 0.3753], ["Ag", "4c", 0.1926, 0.25, 0.7449], ["Fe", "4a", 0, 0, 0], ["F", "4c", 0.0676, 0.25, 0.0093], ["F", "4c", 0.4387, 0.25, 0.8388], ["F", "8d", 0.124, 0.5134, 0.8387], ["F", "8d", 0.2256, 0.555, 0.0836]], "relaxed_in": "r²SCAN+U (U = 2.5 eV on Fe)", "starting_structure": "a measured one from the Crystallography Open Database"}, "values": {"magnetic_order": "antiferromagnetic", "kind_of_order_is_decided_in_this_method": true, "net_moment_μB_per_formula_unit": 0.0, "site_moments_μB": {"Ag": [0.53, -0.53], "Fe": [4.05, -4.05], "F2": [0.21, -0.21, 0.0], "F3": [0.12, -0.12, 0.07, -0.07, 0.03, -0.03], "F4": [0.11, -0.11, 0.06, -0.06]}, "list_of_orders": [{"order": "the ground state's order (spins opposed in half of the Ag–Fe pairs at 3.59 Å, half of the Ag–Ag pairs at 3.62 Å, all of the Fe–Fe pairs at 3.81 Å, half of the Ag–Fe pairs at 3.92 Å and half of the Fe–Fe pairs at 6.42 Å)", "energy_meV_per_magnetic_atom": -38}, {"order": "spins opposed in half of the Ag–Fe pairs at 3.59 Å, half of the Ag–Ag pairs at 3.62 Å, half of the Fe–Fe pairs at 3.81 Å, 3/4 of the Ag–Fe pairs at 3.92 Å and half of the Fe–Fe pairs at 6.42 Å", "energy_meV_per_magnetic_atom": -30}, {"order": "spins opposed in 3/4 of the Ag–Fe pairs at 3.59 Å, half of the Ag–Ag pairs at 3.62 Å, half of the Fe–Fe pairs at 3.81 Å, half of the Ag–Fe pairs at 3.92 Å and half of the Fe–Fe pairs at 6.42 Å", "energy_meV_per_magnetic_atom": -30}, {"order": "Ag opposed to Fe (spins opposed in all of the Ag–Fe pairs at 3.59 Å, none of the Ag–Ag pairs at 3.62 Å, none of the Fe–Fe pairs at 3.81 Å, all of the Ag–Fe pairs at 3.92 Å and none of the Fe–Fe pairs at 6.42 Å)", "energy_meV_per_magnetic_atom": -17.2}, {"order": "parallel spins", "energy_meV_per_magnetic_atom": 0}]}, "ground_state": {"method": "r²SCAN+U", "program": "dft", "energy_above_hull_meV_per_atom": 0}, "notes_on_the_results": {"notes": ["By their coarse meshes of k-points, the list's energies can be several meV off.", "Spins are opposed in half of the Ag–Fe pairs at 3.59 Å and in half of the Ag–Ag pairs at 3.65 Å. The pairs that F bridges at over 140° are Fe–F–Fe at 3.80 Å (150°), all opposed.", "This is the lowest state found from 23 collinear starts. The list's distances and energies, per Ag or Fe atom, are from rougher runs with fewer k-points, on the structure relaxed from parallel spins. With the two compared states relaxed and with the full k-points, this state lies 46 meV per Ag or Fe atom below parallel spins. The list leaves out further states, from −29 up.", "In its magnetic order, a distortion strains the crystal by up to 0.4% and shifts atoms by up to 0.08 Å, which is averaged out in the structure that is given. Before that averaging, half of Ag has 6 F at 2.04 to 2.36 Å and half has 6 F at 2.05 to 2.37 Å; Fe has 6 F at 1.91 to 1.97 Å.", "The crystal has moments on Ag, which has no U, and in our tests on such compounds the gap in r²SCAN+U was typically a third of HSE06's."]}}